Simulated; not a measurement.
{"formula": "Ba3Sr2InAl5", "space_group": "P-6m2", "property": "plasma frequency and Fermi velocity", "method": {"name": "r²SCAN", "program": "The DFT code and BoltzTraP2 26.3.1", "known_error": "In our tests on 28 metals, its plasma frequencies missed the measured ones by 13% in the median and were mostly too high, most of all in the magnets Fe and FeSn, at 1.7 and 2.6 times the measured."}, "notes": ["BoltzTraP2 interpolated the bands from 3069 irreducible k-points. The sums over the Fermi surface are at 300 K, without spin–orbit coupling. The plasma frequency is Drude's, unscreened. All electrons are taken to have one mean free path λ, which isn't calculated. Correlations that make electrons heavier are left out.", "These are the figures of the magnetic order that is given, and can change much with that order."], "caution": "The crystal's structure or ground state is in some doubt; see the notes after the results.", "structure": {"cell": {"a": 6.053, "c": 11.076}, "sites": [["Ba", "1a", 0, 0, 0], ["Ba", "2h", "1/3", "2/3", 0.3311], ["Sr", "2i", "2/3", "1/3", 0.2028], ["In", "1c", "1/3", "2/3", 0], ["Al", "2g", 0, 0, 0.3217], ["Al", "3k", 0.8213, 0.1787, 0.5]], "relaxed_in": "r²SCAN", "starting_structure": "a calculated one from the Open Quantum Materials Database"}, "values": {"plasma_frequency_eV": 1.92, "rms_fermi_velocity_1e5_m_per_s": 2.62, "resistivity_times_mean_free_path_1e-16_ohm_m2": 40.3, "lowest_plasma_frequency_eV": 1.85, "highest_plasma_frequency_eV": 1.95, "resistivity_times_mean_free_path_along_best_axis_1e-16_ohm_m2": 38.0, "resistivity_times_mean_free_path_along_worst_axis_1e-16_ohm_m2": 45.9}, "ground_state": {"method": "r²SCAN", "program": "dft", "energy_above_hull_meV_per_atom": 30, "magnetic_order": "antiferromagnetic", "kind_of_order_is_decided_in_this_method": false}, "notes_on_the_results": {"notes": ["The plasma frequency is 1.95 eV in the ab plane and 1.85 along c, with a root mean square of 1.92. On their own k-mesh, these sums have 0.66 states per eV and atom at the Fermi level.", "The resistivity times λ is 38.0 × 10⁻¹⁶ Ω m² in the ab plane and 45.9 along c, with a harmonic mean of 40.3.", "The remaining notes are on the crystal's structure and ground state.", "The magnetic order is undecided, since the lowest states are too close to rank with confidence. Only some starts reach its moments, and DFT often gives such a metal moments that the real one lacks, so this one's may not be real."]}, "run_times": {"this_property": ["r²SCAN single point with band energies, 18 runs (22 atoms, 192 k-points, spin-polarised): from 71 s (bands at 20 k-points) to 7.5 min (bands at 320 k-points) on 16 vCPUs, summing to 56 min.", "BoltzTraP2, band interpolation and Boltzmann transport, 7 runs (22 atoms, 20 bands): from 3 s (20 irreducible k-points) to 1.9 min (3,069 irreducible k-points) on 4 vCPUs (AMD EPYC), summing to 2.6 min.", "Together these used 15 vCPU-hours."]}}